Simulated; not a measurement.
{"formula": "Y2RhZn3", "space_group": "Cm", "property": "optical response and colour of a metal", "method": {"name": "r²SCAN", "program": "dft", "known_error": "In our tests on 21 metals, its reflectance near 633 nm missed the measured one by 4 percentage points in the median, but by 19 to 28 in copper, TiN and AuAl₂, and in an earlier test by 38 in VN."}, "notes": ["The spectrum is that of independent particles, without local fields or spin–orbit coupling. The free electrons' damping isn't calculated, but taken as 0.1 eV. The transitions between bands are smeared by 0.1 eV, and their lifetimes, which would smooth peaks and dips, are left out.", "A reflectance is a flat surface's at normal incidence, and the colour is that of its mirror reflection in daylight. They and ε are means over polarisations. The film is free-standing and has that mean ε, and the sunlight is AM1.5G. The sphere is far smaller than the wavelength, and a value for a range is a mean over photon energy.", "The lowest plasmon is taken as the first energy at which ε₁ rises through zero with an ε₂ under 2, or under 5 if that zero is sharp. The strongest peak of energy loss can lie far higher. Over 8 eV ε₁ often grazes zero, so the plasmon can be many eV wide, and another zero could have counted. Its energy hasn't been tested against measurement."], "values": {"unscreened_plasma_energy_of_free_electrons_eV": 3.57, "least_unscreened_plasma_energy_over_polarisations_eV": 2.69, "polarisation_of_plasmon_and_onset": "in the direction in which the crystal conducts best", "lowest_plasmon_eV": 13.15, "interband_onset_eV": null, "reflectance_percent": {"450 nm": 53, "550 nm": 57, "633 nm": 62, "650 nm": 63}, "permittivity_at_633_nm": {"ε1": -8.2, "ε2": 17}, "interband_ε2": {"0.5 eV": 102, "0.75 eV": 61, "1 eV": 46, "1.25 eV": 30, "1.5 eV": 26, "2 eV": 16, "3 eV": 11, "5 eV": 5.1}, "plasmonic_quality_−ε1/ε2_at_633_nm": 0.48, "colour_CIELAB": {"L*": 81, "a*": 2, "b*": 5, "C*": 5}, "sunlight_absorbed_by_an_opaque_piece_percent": 36, "daylight_through_a_10_nm_film_percent": 29, "width_of_hyperbolic_range_eV": 0.0, "absorption_of_a_small_sphere_in_water_um2_per_um3": {"400 to 700 nm": 20, "700 to 1350 nm": 4.5}, "mean_interband_ε2_from_800_to_2500_nm": 49}, "structure": {"cell": {"a": 10.039, "b": 4.324, "c": 6.929, "beta": 130.07}, "sites": [["Y", "2a", 0, 0, 0], ["Y", "2a", 0.102, 0, 0.6067], ["Rh", "2a", 0.3964, 0, 0.6238], ["Zn", "2a", 0.3825, 0, 0.2122], ["Zn", "2a", 0.719, 0, 0.0306], ["Zn", "2a", 0.7181, 0, 0.4162]], "relaxed_in": "r²SCAN", "starting_structure": "a calculated one from the Alexandria database"}, "ground_state": {"method": "r²SCAN", "program": "dft", "energy_above_hull_meV_per_atom": 41, "magnetic_order": "none"}, "notes_on_the_results": {"notes": ["The free electrons' plasma energy is 3.57 eV (4.7 along b, 2.9 at 16° from c and 2.7 at 24° from a). The plasmon is given for light polarised in the direction in which the crystal conducts best. That polarisation's ε₁ first rises through zero at 3.89 eV, but with an ε₂ of 6.5 that is too damped to count as a plasmon. The lowest zero that is sharp, or has little loss, is the plasmon at 13.15 eV.", "For light polarised in the direction in which the crystal conducts best, the ε₂ of the transitions between bands is already over 1 at 0.3 eV, the lowest energy that is looked at, so no onset is given. A clear window, in which it stays under 1 just above the plasmon, is looked for only where the plasmon lies under 5 eV.", "At 633 nm, depending on the polarisation, the reflectance runs from 59 to 66%, a contrast of 7 points.", "The absorption of a small sphere of it in water has no strong, clear peak between 0.5 and 5 eV, but rises to 92 μm² per μm³ by 5 eV. The sphere's plasmon needs ε₁ near −3.5 and a small ε₂.", "From 0.3 eV, the lowest energy that is looked at, to 0.96 eV, ε₁ is negative for one polarisation and positive for another, and that is the widest of several such stretches. But to count as hyperbolic it has to be larger in size than ε₂ in both, and no such range is 0.05 eV wide. Within that stretch it comes nearest at 0.46 eV, where ε is −77 + 152i along b and 22 + 90i along a."]}, "run_times": {"this_property": ["r²SCAN single point with independent-particle optics (6 atoms, 560 k-points, 280-point k-mesh for the optics, 88 bands, k·p interpolation between the k-points): 2.6 min on 4 vCPUs (AMD EPYC)."]}}